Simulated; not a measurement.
{"formula": "Cs2NaMnO4", "space_group": "P2_1/m", "property": "relaxed structure and formation energy", "method": {"name": "r²SCAN+U (U = 1.7 eV on Mn)", "program": "dft", "known_error": "On oxides and halides with a U in our tests, it missed measured formation enthalpies by 0.03 eV per atom and volumes by 1% on average. Its competing phases and elements may have used any of our builds. Put on one zero, their energies agreed within 0.13 meV per atom in nine of ten, but about one magnetic run in fifty ended in another state."}, "notes": ["A learned potential took the relaxation's first steps, and DFT finished it. No distortion of lower symmetry was looked for, except any that an order of spins or orbitals brings, so the crystal may be unstable against one.", "The hull is built from a list of measured and predicted phases of these elements, in the same method. Most of those were relaxed by a learned potential and then loosely by DFT, which in a few left the potential's cell as it was.", "The energies of the metals with a U, and of O₂, F₂ and Cl₂, each have a shift that is fitted to measured formation enthalpies.", "A label such as Cs1 counts that element's sites, in the structure's order.", "The formation energy is relative to bcc Cs, bcc Na, Mn's fitted energy and O₂'s fitted energy.", "Our list of phases has no other structure of this formula, so none was compared.", "In our tests on oxides, the gap in r²SCAN with a U missed measured ones by 0.5 eV on average, and was about as often too wide as too narrow.", "r²SCAN+U can choose the wrong magnetic order, or give one to a crystal that really has none."], "caution": "Some of these results are doubtful; see the notes after them.", "values": {"formation_energy_eV_per_atom": -1.822, "energy_above_hull_meV_per_atom": 0, "band_gap_eV": 2.19, "gap_is_direct": true, "least_direct_gap_eV": 2.19, "density_g_per_cm3": 4.44, "volume_Å3_per_atom": 19.07, "magnetic_order": "ferromagnetic", "kind_of_order_is_decided_in_this_method": false, "net_moment_μB_per_formula_unit": 2.0, "dimensions_of_bonding": 3, "is_polar": false, "nearest_neighbours_Å": {"Mn–O": 1.69, "Na–O": 2.32, "Cs–O": 3.04}, "neighbours": {"Cs1": "10 O at 3.07 to 3.49 Å and 4 Na (1 at 3.43, 1 at 3.52 and 2 at 3.60 Å)", "Cs2": "7 O at 3.04 to 3.17 Å [2 more O at 3.87 Å]", "Na": "5 O (1 at 2.32, 2 at 2.34 and 2 at 2.43 Å) [NaO₅ square pyramid]", "Mn": "4 O (1 at 1.69 and 3 at 1.70 Å) [MnO₄ tetrahedron]", "O1": "1 Mn at 1.69 Å and 5 Cs at 3.04 to 3.15 Å", "O2": "1 Mn at 1.70 Å, 1 Na at 2.32 Å and 4 Cs (1 at 3.07, 2 at 3.12 and 1 at 3.14 Å)", "O3": "1 Mn at 1.70 Å, 2 Na at 2.34 and 2.43 Å and 4 Cs (1 at 3.17, 2 at 3.45 and 1 at 3.49 Å)"}, "shortest_distances_of_other_pairs_Å": {"Na–Mn": 3.03, "Na–Na": 3.48, "Cs–Mn": 3.53, "Cs–Cs": 3.82}, "lowest_mixture_of_other_formulas": [{"formula": "Cs3MnO4", "space_group": "Pnma", "share_of_atoms": 0.667, "formation_energy_eV_per_atom": -1.795, "structure_is_by_analogy": true}, {"formula": "Na2MnO3", "space_group": "C2/m", "share_of_atoms": 0.25, "formation_energy_eV_per_atom": -1.938, "structure_is_from": "the Materials Project"}, {"formula": "Na2O2", "space_group": "P-62m", "share_of_atoms": 0.083, "formation_energy_eV_per_atom": -1.27, "structure_is_from": "the Materials Project"}], "energy_above_that_mixture_meV_per_atom": -34}, "structure": {"cell": {"a": 6.035, "b": 6.133, "c": 8.253, "beta": 92.79}, "sites": [["Cs", "2e", 0.1503, 0.25, 0.182], ["Cs", "2e", 0.6993, 0.25, 0.4904], ["Na", "2e", 0.6287, 0.25, 0.973], ["Mn", "2e", 0.2071, 0.25, 0.7589], ["O", "2e", 0.199, 0.25, 0.5545], ["O", "2e", 0.9451, 0.25, 0.8253], ["O", "4f", 0.3468, 0.0276, 0.8332]], "relaxed_in": "r²SCAN+U (U = 1.7 eV on Mn)", "before_relaxation": {"source": "a guess, made by putting other elements into another crystal's structure, and relaxing or resizing it with learned potentials", "space_group": "P2_1/m", "cell": {"a": 6.034, "b": 6.137, "c": 8.254, "beta": 93.12}, "sites": [["Cs", "2e", 0.1496, 0.25, 0.182], ["Cs", "2e", 0.6975, 0.25, 0.487], ["Na", "2e", 0.625, 0.25, 0.9714], ["Mn", "2e", 0.2015, 0.25, 0.7598], ["O", "2e", 0.1975, 0.25, 0.5547], ["O", "2e", 0.9377, 0.25, 0.8224], ["O", "4f", 0.3398, 0.0278, 0.8371]]}}, "notes_on_the_results": {"notes": ["Another state ties with parallel spins, which are shown by convention.", "The lowest orders that were compared lie within 1 meV per magnetic atom of each other, so in this method the crystal would order only below about 10 K, if at all, unless other pairs of spins couple more strongly.", "Through its 5 O, Na shares edges with 2 Na and 1 Mn, and corners with 3 Mn. Through its 4 O, Mn shares an edge with 1 Na, and corners with 3 Na. That count leaves out Cs.", "The relaxed crystal is itself among the listed phases, one built by analogy with a form of Cs₂NaVO₄.", "The magnetic order is undecided, since the lowest states are too close to rank with confidence.", "The gap depends on the order: in r²SCAN+U and on the same k-points, another state, with opposed spins and no net moment, has a gap that is 0.14 eV wider.", "Occupations of the d shells' natural orbitals, out of 1 for each spin, with U = 1.7 eV on Mn: Mn, majority 0.99 × 2, 0.49, 0.48 × 2 and minority 0.39 × 2, 0.38, 0.26 × 2.", "The electrons with a U may settle in several states, and this is the lowest that a search found in this cell.", "The band gap is direct, at the zone-boundary point k = (0.5, 0, 0). Both edges of the gap belong to the majority spin. The conduction bands are as low at a point near k = (0.33, 0, 0.25), to within 0.01 eV. Here k is in the reciprocal axes of the conventional cell."]}, "run_times": {"relaxation_and_ground_state": ["The learned potential PET-OMat, first guess at the structure, which DFT may not use (16 atoms): 8 s on 4 vCPUs (AMD EPYC).", "r²SCAN+U single point, 9 runs (16 atoms): from 10 s (3×3×3 k-mesh, spin-polarised, light settings) to 26 s (36 k-points, spin-polarised) on 4 vCPUs (Intel Xeon), summing to 2.9 min.", "r²SCAN+U single point, 11 runs (spin-polarised): from 5 s (32 atoms, 12 k-points, light settings) to 39 s (32 atoms, 72 k-points) on 16 vCPUs, summing to 2.7 min.", "r²SCAN+U search for the lowest filling of the orbitals, 2 runs (16 atoms, 8 k-points, spin-polarised, light settings): 14 to 17 s each on 4 vCPUs (Intel Xeon).", "r²SCAN+U relaxation (16 atoms, 36 k-points, spin-polarised, 6 steps): 17 s on 16 vCPUs (AMD EPYC).", "r²SCAN+U single point with band energies, 3 runs (16 atoms, 144 k-points, spin-polarised): from 16 s (bands at 27 k-points) to 50 s (bands at 99 k-points) on 16 vCPUs, summing to 86 s.", "Together these used 84 vCPU-minutes."]}}